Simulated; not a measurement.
{"series": "Ions by the loss of H from SnH2L (L neutral), in the gas", "what_changes": "the ligand L", "about": "These values are gathered from the members' own records, and the series may have further members that aren't given here. A pair of members is compared in the methods that have both. The methods disagree on it if two put it in opposite orders, each by more than any stated margin, and it's otherwise too close to tell if one is within that margin. Signs are counted likewise. A percentage is null where the mean size is within the margin. Agreement between methods doesn't show that they're right.", "quantities": [{"quantity": "the threshold at 0 K of dissociative attachment, with the electron on what is lost, in eV"}, {"quantity": "the threshold at 0 K of dissociative ionisation, in eV", "methods_and_checks": ["A threshold is the least energy that an electron has to bring for the parts at rest, with no barrier or resonance calculated, and a negative one means that the step gives out energy. Single points in PySCF, in a triple-zeta basis with diffuse functions (quadruple zeta for CCSD(T)), on ωB97X-D3(BJ) structures, with a shared spin–orbit shift and, unless the value is vertical, zero-point energy. A member may never have been made. Each ion has the lowest form that any start reached. Other isomers weren't searched for, and may lie lower. The check that follows covers only the members that are marked as within it. On 16 measured thresholds of dissociative ionisation (of halomethanes, three hydrides and three carbonyls), ωB97M-V is off by a mean of 0.25 eV (2.1%), which passes the limit of 3% that was set beforehand, as do its trends."], "members": [{"member": "e⁻ + SnH2(C2H4) → SnH(C2H4)⁺ + H + 2 e⁻ (L = C2H4, ethylene)", "ωB97M-V": 9.17, "PBE0-D3(BJ)": 9.11, "r²SCAN-D4": 9.26, "B2GP-PLYP-D3(BJ)": 9.05, "CCSD(T)": 9.21}, {"member": "e⁻ + SnH2(CO) → SnH(CO)⁺ + H + 2 e⁻ (L = CO, carbonyl)", "ωB97M-V": 9.59, "PBE0-D3(BJ)": 9.62, "r²SCAN-D4": 9.8, "B2GP-PLYP-D3(BJ)": 9.49, "CCSD(T)": 9.61}, {"member": "e⁻ + SnH2(PH3) → SnH(PH3)⁺ + H + 2 e⁻ (L = PH3, phosphine)", "ωB97M-V": 9.07, "PBE0-D3(BJ)": 9.02, "r²SCAN-D4": 9.16, "B2GP-PLYP-D3(BJ)": 8.93, "CCSD(T)": 9.09}, {"member": "e⁻ + SnH2(PMe3) → SnH(PMe3)⁺ + H + 2 e⁻ (L = PMe3, trimethylphosphine)", "ωB97M-V": 8.57, "PBE0-D3(BJ)": 8.47, "r²SCAN-D4": 8.62, "B2GP-PLYP-D3(BJ)": 8.42, "CCSD(T)": 8.6}, {"member": "e⁻ + SnH2(AsH3) → SnH(AsH3)⁺ + H + 2 e⁻ (L = AsH3, arsine)", "ωB97M-V": 9.09, "PBE0-D3(BJ)": 9.03, "r²SCAN-D4": 9.18, "B2GP-PLYP-D3(BJ)": 8.96, "CCSD(T)": 9.11}, {"member": "e⁻ + SnH2(NH3) → SnH(NH3)⁺ + H + 2 e⁻ (L = NH3, ammine)", "ωB97M-V": 8.85, "PBE0-D3(BJ)": 8.79, "r²SCAN-D4": 8.92, "B2GP-PLYP-D3(BJ)": 8.72, "CCSD(T)": 8.87}, {"member": "e⁻ + SnH2(NHMe2) → SnH(NHMe2)⁺ + H + 2 e⁻ (L = NHMe2, dimethylamine)", "ωB97M-V": 8.68, "PBE0-D3(BJ)": 8.6, "r²SCAN-D4": 8.74, "B2GP-PLYP-D3(BJ)": 8.52, "CCSD(T)": 8.69}, {"member": "e⁻ + SnH2(NMe3) → SnH(NMe3)⁺ + H + 2 e⁻ (L = NMe3, trimethylamine)", "ωB97M-V": 8.61, "PBE0-D3(BJ)": 8.52, "r²SCAN-D4": 8.66, "B2GP-PLYP-D3(BJ)": 8.45, "CCSD(T)": 8.61}, {"member": "e⁻ + SnH2(py) → SnH(py)⁺ + H + 2 e⁻ (L = py, pyridine)", "ωB97M-V": 8.37, "PBE0-D3(BJ)": 8.29, "r²SCAN-D4": 8.43, "B2GP-PLYP-D3(BJ)": 8.22, "CCSD(T)": 8.4}, {"member": "e⁻ + SnH2(NCMe) → SnH(NCMe)⁺ + H + 2 e⁻ (L = NCMe, acetonitrile)", "ωB97M-V": 8.53, "PBE0-D3(BJ)": 8.47, "r²SCAN-D4": 8.6, "B2GP-PLYP-D3(BJ)": 8.42, "CCSD(T)": 8.58}, {"member": "e⁻ + SnH2(OH2) → SnH(OH2)⁺ + H + 2 e⁻ (L = OH2, aqua)", "ωB97M-V": 8.94, "PBE0-D3(BJ)": 8.91, "r²SCAN-D4": 9.04, "B2GP-PLYP-D3(BJ)": 8.82, "CCSD(T)": 8.96}, {"member": "e⁻ + SnH2(OMe2) → SnH(OMe2)⁺ + H + 2 e⁻ (L = OMe2, dimethyl ether)", "ωB97M-V": 8.7, "PBE0-D3(BJ)": 8.64, "r²SCAN-D4": 8.77, "B2GP-PLYP-D3(BJ)": 8.55, "CCSD(T)": 8.71}, {"member": "e⁻ + SnH2(thf) → SnH(thf)⁺ + H + 2 e⁻ (L = thf, tetrahydrofuran)", "ωB97M-V": 8.49, "PBE0-D3(BJ)": 8.42, "r²SCAN-D4": 8.52, "B2GP-PLYP-D3(BJ)": 8.32, "CCSD(T)": 8.5}], "agreement": {"margin": 0.05, "all methods": {"on_each_member's_sign": {"agree": 13, "disagree": 0}, "on_each_pair's_order": {"agree": 71, "disagree": 0, "too_close_to_tell": 7}}, "PBE0-D3(BJ) against ωB97M-V": {"on_each_member's_sign": {"agree": 13, "disagree": 0}, "on_each_pair's_order": {"agree": 71, "disagree": 0, "too_close_to_tell": 7}, "mean_difference": -0.0592, "mean_absolute_difference_as_percent_of_the_mean_size": 0.7, "mean_absolute_difference_in_changes_between_members_as_percent_of_their_mean_size": 8.4}, "r²SCAN-D4 against ωB97M-V": {"on_each_member's_sign": {"agree": 13, "disagree": 0}, "on_each_pair's_order": {"agree": 73, "disagree": 0, "too_close_to_tell": 5}, "mean_difference": 0.08, "mean_absolute_difference_as_percent_of_the_mean_size": 0.9, "mean_absolute_difference_in_changes_between_members_as_percent_of_their_mean_size": 10.7}, "B2GP-PLYP-D3(BJ) against ωB97M-V": {"on_each_member's_sign": {"agree": 13, "disagree": 0}, "on_each_pair's_order": {"agree": 72, "disagree": 0, "too_close_to_tell": 6}, "mean_difference": -0.138, "mean_absolute_difference_as_percent_of_the_mean_size": 1.6, "mean_absolute_difference_in_changes_between_members_as_percent_of_their_mean_size": 6.4}, "CCSD(T) against ωB97M-V": {"on_each_member's_sign": {"agree": 13, "disagree": 0}, "on_each_pair's_order": {"agree": 72, "disagree": 0, "too_close_to_tell": 6}, "mean_difference": 0.0215, "mean_absolute_difference_as_percent_of_the_mean_size": 0.2, "mean_absolute_difference_in_changes_between_members_as_percent_of_their_mean_size": 3.9}}}, {"quantity": "the threshold at 0 K of dissociative attachment, with the electron on what remains, in eV"}]}